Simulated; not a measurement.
{"formula": "Cu2CdSnS4", "space_group": "I-42m", "property": "point defect", "of": {"defect": "Sb on Sn's site"}, "method": {"name": "HSE06 supercell at one k-point, with the atoms relaxed from where r²SCAN left them after a search in PBEsol, and corrected for its size, with r²SCAN's changes of energy in a larger supercell of 128 atoms", "program": "VASP 6.6.1, with our DFT code for the band gap and the permittivities, our DFT code for the step to the valence-band top and the gap's change on relaxing, and pydefect 0.10.1 for the correction", "known_error": "Twenty donors' levels were 0.13 eV from measured ones on average, but the eight deeper than 0.1 eV were 0.3 off and the worst 1.2; those tests had no larger supercell and no relaxation in the hybrid. Any check of this hybrid's levels against measurement, here or in the notes, used r²SCAN's step from the supercell's highest filled level to the valence-band top. None was repeated with the hybrid's own step, which is used here. That step is calculated in our DFT code, and is taken to be the same in VASP."}, "notes": ["Charges from +1 to −1 were calculated, in a supercell of 48 atoms whose images lie 10.4 Å apart. There, at one mean-value k-point, away from Γ, VASP relaxed eight defect structures with PBEsol, and then, with r²SCAN, the best at each charge that the defect held. A relaxation stops, often at its first step in the second functional, once it is predicted to gain under 4 meV more in the first or 8 meV in the second, and that gain is counted. One that runs out of steps may have up to 50 meV left. The size correction (after Kumagai and Oba) uses a static permittivity of 11.6 to 11.7 by axis, from our DFT code's perturbation theory with r²SCAN. That functional gives this crystal a direct gap of only 0.29 eV, so the permittivity is a rough one, from a coarse k-mesh that avoids the points of high symmetry.", "Only the nearest neighbours are listed, so longer bonds may be left out.", "The remaining notes are on the crystal's structure and ground state.", "r²SCAN puts Cu's and Ag's filled d levels too high, so such a compound's gap is typically 0.6 to 1.1 eV too narrow, and can close."], "caution": "Some of these results are doubtful; see the notes after them.", "values": {"host_band_gap_eV": 1.21, "stable_charges": [1, 0, -1], "transition_levels": [{"charges": "+1/0", "above_valence_band_eV": 0.79, "below_conduction_band_eV": 0.42}, {"charges": "0/-1", "above_valence_band_eV": 1.21, "below_conduction_band_eV": 0.0}], "capture_of_a_carrier": {"charge_before": 0, "captures": "hole", "zero_phonon_line_eV": 0.79, "relaxation_energy_eV": 0.36, "mean_phonon_energy_meV": 32, "huang_rhys_factor": 11.4, "classical_barrier_to_nonradiative_capture_eV": 0.12, "emission_peak_if_radiative_eV": 0.42, "emission_width_at_300_K_eV": 0.34}}, "structure": {"cell": {"a": 5.582, "c": 10.882}, "sites": [["Cu", "4d", 0, 0.5, 0.25], ["Cd", "2a", 0, 0, 0], ["Sn", "2b", 0, 0, 0.5], ["S", "8i", 0.2416, 0.2416, 0.3603]], "relaxed_in": "r²SCAN", "starting_structure": "a calculated one from the Materials Project"}, "ground_state": {"method": "r²SCAN", "program": "our DFT code", "energy_above_hull_meV_per_atom": 6, "magnetic_order": "none"}, "notes_on_the_results": {"notes": ["VASP then relaxed the perfect cell and three of the defect's structures in HSE06, on the same lattice. The perfect cell's atoms moved by up to 0.04 Å, which gained 0.15 eV, and the defect's structures were given the same moves beforehand. The valence-band top is the perfect cell's highest level, moved by HSE06's own step from its k-point to the true top. The gap of 1.21 eV is HSE06's by our DFT code on r²SCAN's structure, plus the 0.14 eV by which relaxing widened it in the crystal's own cell. These values leave out spin–orbit coupling, which narrows the ground state's gap by 0.03 eV. The step from the perfect cell's highest filled level to the valence-band top is 0.17 eV, by two HSE06 runs in our DFT code: the relaxed perfect supercell at its one k-point, and the crystal's own cell on a k-mesh, with its atoms given that part of the supercell's moves which keeps the crystal's symmetry. Having only one k-point shifts that level, usually downwards through the exact exchange, and counting the step from it cancels that error.", "With r²SCAN, VASP also relaxed the states that are stable or nearly so in a larger supercell, of 128 atoms whose images lie 15.6 Å apart, and corrected them likewise. That changed their energies by 0.00 eV at +1, −0.01 eV at 0 and 0.00 eV at −1. HSE06 wasn't run in that cell, and its energies at those charges are given the same changes.", "As the Fermi level rises through the gap, the defect's charge goes from +1 to 0, then −1. (+1/0) lies 0.79 eV above the valence-band top and 0.42 eV below the conduction-band bottom. (0/−1) lies 1.21 eV above the valence-band top and 0.00 eV below the conduction-band bottom.", "Counting from the valence-band top, the study from r²SCAN's energies, in HSE06's gap of 1.07 eV on r²SCAN's structure, has (+1/0) at 0.71 eV.", "At a charge of +1, it has 4 S at 2.39 Å, where Sn had 4 S at 2.42 Å. At a charge of 0, with one unpaired electron and 78% of the atoms' spin on four S and one Sb, it has 4 S at 2.50 Å, where Sn had 4 S at 2.42 Å. At a charge of −1, it has 4 S at 2.56 to 2.63 Å, where Sn had 4 S at 2.42 Å.", "The defect's own relaxation in HSE06 gained 0.05 eV at +1, 0.03 eV at 0 and 0.03 eV at −1.", "At a charge of 0 the defect can capture a hole from the valence-band top, which frees 0.79 eV. The atoms then move, by 2.2 amu^½ Å in mass-weighted distance, and give 0.36 eV to phonons, so the emission peaks at 0.42 eV. Of that relaxation, 0.06 eV is the correction for the cell's size, mostly for the ions' polarisation beyond it. The motion and its forces are only those within the cell. By the forces that set off that motion, the phonons' mean energy is 32 meV, and so the Huang–Rhys factor is 11. That makes the band 0.25 eV wide at half its height in the cold, and 0.34 eV at 300 K. The two states' parabolas cross 0.12 eV up, which is the classical barrier to capture without light. Any error in HSE06's gap passes into these energies. Stiff modes rule the phonons' mean energy, so the Huang–Rhys factor is a lower bound. In our one test, HSE06 put the emission of C in GaN 0.6 eV too low.", "Not every starting structure settled in the search for a distortion that traps an electron at a charge of +1, so a lower state at a charge of 0 may have been missed.", "The level (0/−1) lies so near the conduction-band bottom that the charge −1 may not be stable."]}, "run_times": {"this_property": ["Our DFT code, HSE06 single point with band energies (8 atoms, 5×5×5 k-mesh, bands at 2 k-points): 56 s on 16 vCPUs (AMD EPYC).", "Our DFT code, r²SCAN single point with band energies (8 atoms, 147 k-points, bands at 4 k-points): 10 s on 4 vCPUs (AMD EPYC).", "Our DFT code, r²SCAN DFPT permittivity and Born charges with their ground state (8 atoms, 75 k-points): 9.0 min on 4 vCPUs (AMD EPYC).", "Our DFT code, r²SCAN DFPT Γ-point phonons with their ground state (8 atoms, 75 k-points): 8.0 min on 16 vCPUs (AMD EPYC).", "pydefect, finite-size charge corrections, 16 runs: 2 to 3 s each on 4 vCPUs (AMD EPYC), summing to 36 s.", "Our DFT code, HSE06 single point of the perfect supercell for the step to the valence-band top (48 atoms, 1 k-point): 1.8 min on 16 vCPUs (Intel Xeon).", "Our DFT code, HSE06 single point with band edges, on the relaxed atoms, for the step to the valence-band top (8 atoms, 125 k-points): 90 s on 16 vCPUs (Intel Xeon).", "Our DFT code, HSE06 single point with band edges for the step to the valence-band top (8 atoms, 125 k-points): 28 s on 16 vCPUs (Intel Xeon).", "Its runs, timed or not, include those on the perfect crystal, and the semilocal search for the defect's structures."]}}